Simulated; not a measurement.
{"formula": "CsHSO4", "space_group": "P2_1/c", "property": "phonon spectrum", "method": {"name": "harmonic phonons by finite displacements in r²SCAN", "program": "The DFT code for the forces and phonopy 4.13 for the interpolation, with our own scripts for the force constants and sums", "known_error": "In our tests of r²SCAN on insulators without moments, the highest optical frequency at Γ, without any longitudinal shift, was typically 1.3% from the measured one (91 crystals) and the entropy at 298 K 1.2% (62), with nine in ten within about 6 and 4%, but one soft polar mode was 30% too low."}, "notes": ["The force constants are from frozen waves at 8 distinct wavevectors, on a superlattice that is at least 15 Å across.", "The LO–TO splitting is from Born charges and ε∞ found by perturbation theory with r²SCAN.", "The optical frequencies at Γ are without the shift of the longitudinal modes.", "The sums over the modes are given whether or not the crystal survives to each temperature, and leave out anharmonicity and thermal expansion.", "An instability between the calculated wavevectors could be missed, as could a weak one to a uniform strain.", "The Debye temperature is that of a Debye spectrum with the same mean frequency, and can lie far from the usual one, which rests on the sound waves.", "The dispersion's lines are in the reciprocal axes of the conventional cell, and run from Γ up to the wave that doubles the primitive cell. A point with * is interpolated, which is least sure for the lowest branches, and can make a real mode imaginary. At ζ = 0 the longitudinal modes have their shift for that direction.", "Wavevectors q are in the reciprocal axes of the conventional cell.", "The remaining notes are on the crystal's structure and ground state.", "The gap in r²SCAN is typically 20 to 30% too narrow, by our tests."], "structure": {"cell": {"a": 7.783, "b": 8.172, "c": 7.732, "beta": 110.61}, "sites": [["Cs", "4e", 0.2147, 0.1292, 0.2088], ["H", "4e", 0.3701, 0.7049, 0.9529], ["S", "4e", 0.2479, 0.6316, 0.2216], ["O", "4e", 0.1025, 0.7507, 0.142], ["O", "4e", 0.1951, 0.0014, 0.8167], ["O", "4e", 0.3323, 0.5729, 0.0901], ["O", "4e", 0.4134, 0.727, 0.368]], "relaxed_in": "r²SCAN", "starting_structure": "a measured one from the Crystallography Open Database"}, "values": {"has_imaginary_modes": false, "highest_frequency_cm-1": 3039, "optical_frequencies_at_gamma_cm-1": [41, 43, 45, 46, 47, 52, 53, 54, 59, 62, 63, 67, 68, 69, 78, 80, 81, 88, 91, 92, 93, 96, 97, 104, 105, 115, 116, 116, 121, 185, 189, 197, 197, 407, 408, 413, 416, 425, 428, 458, 459, 562, 565, 566, 569, 576, 578, 580, 580, 591, 594, 594, 594, 835, 839, 841, 843, 870, 873, 883, 883, 1019, 1021, 1058, 1066, 1175, 1182, 1183, 1186, 1232, 1242, 1254, 1259, 1317, 1318, 1334, 1345, 2931, 2934, 3014, 3014], "highest_longitudinal_frequency_at_gamma_cm-1": 3039, "frequencies_at_zone_boundary_cm-1": {"q = (1/2, 0, 0)": [21, 22, 40, 42, 49, 52, 52, 53, 57, 59, 60, 60, 64, 67, 67, 70, 75, 78, 82, 84, 86, 90, 91, 94, 95, 99, 106, 107, 113, 115, 116, 119, 187, 187, 197, 198, 406, 409, 413, 415, 424, 427, 457, 458, 565, 566, 567, 568, 578, 579, 580, 581, 591, 594, 595, 597, 837, 838, 838, 857, 870, 872, 883, 886, 1019, 1023, 1059, 1065, 1175, 1191, 1192, 1197, 1233, 1246, 1252, 1255, 1315, 1317, 1347, 1354, 2931, 2935, 3010, 3016], "q = (0, 1/2, 0)": [26, 26, 34, 34, 46, 46, 48, 48, 55, 55, 56, 56, 62, 62, 71, 71, 77, 77, 85, 85, 88, 88, 92, 92, 99, 99, 111, 111, 116, 116, 118, 118, 188, 188, 199, 199, 408, 408, 414, 414, 426, 426, 458, 458, 564, 564, 568, 568, 577, 577, 581, 581, 593, 593, 599, 599, 839, 839, 841, 841, 876, 876, 884, 884, 1020, 1020, 1064, 1064, 1178, 1178, 1184, 1184, 1242, 1242, 1277, 1277, 1318, 1318, 1340, 1340, 2932, 2932, 3026, 3026], "q = (0, 1/2, 1/2)": [31, 31, 42, 42, 45, 45, 46, 46, 54, 54, 64, 64, 67, 67, 69, 69, 76, 76, 79, 79, 86, 86, 87, 87, 98, 98, 102, 102, 119, 119, 123, 123, 196, 196, 199, 199, 411, 411, 413, 413, 440, 440, 442, 442, 566, 566, 567, 567, 580, 580, 581, 581, 594, 594, 594, 594, 839, 839, 851, 851, 877, 877, 877, 877, 1043, 1043, 1049, 1049, 1179, 1179, 1185, 1185, 1246, 1246, 1260, 1260, 1332, 1332, 1334, 1334, 2981, 2981, 2988, 2988], "q = (0, 0, 1/2)": [32, 32, 37, 37, 43, 43, 47, 47, 51, 51, 55, 55, 66, 66, 69, 69, 76, 76, 77, 77, 84, 84, 91, 91, 101, 101, 104, 104, 116, 116, 121, 121, 193, 193, 202, 202, 410, 410, 415, 415, 441, 441, 443, 443, 564, 564, 571, 571, 579, 579, 580, 580, 592, 592, 595, 595, 838, 838, 851, 851, 877, 877, 878, 878, 1039, 1039, 1059, 1059, 1183, 1183, 1186, 1186, 1237, 1237, 1261, 1261, 1327, 1327, 1337, 1337, 2976, 2976, 3001, 3001], "q = (1/2, 1/2, 1/2)": [33, 33, 48, 48, 52, 52, 55, 55, 56, 56, 60, 60, 66, 66, 68, 68, 74, 74, 77, 77, 85, 85, 86, 86, 99, 99, 103, 103, 120, 120, 125, 125, 195, 195, 198, 198, 411, 411, 412, 412, 440, 440, 441, 441, 564, 564, 567, 567, 579, 579, 582, 582, 594, 594, 596, 596, 843, 843, 845, 845, 876, 876, 877, 877, 1043, 1043, 1045, 1045, 1178, 1178, 1192, 1192, 1246, 1246, 1266, 1266, 1325, 1325, 1336, 1336, 2973, 2973, 2992, 2992], "q = (1/2, 0, 1/2)": [36, 36, 41, 41, 45, 45, 57, 57, 58, 58, 59, 59, 64, 64, 70, 70, 71, 71, 82, 82, 85, 85, 86, 86, 99, 99, 102, 102, 118, 118, 120, 120, 195, 195, 199, 199, 412, 412, 412, 412, 440, 440, 443, 443, 564, 564, 568, 568, 580, 580, 581, 581, 593, 593, 595, 595, 839, 839, 849, 849, 876, 876, 877, 877, 1041, 1041, 1048, 1048, 1176, 1176, 1208, 1208, 1240, 1240, 1259, 1259, 1328, 1328, 1332, 1332, 2974, 2974, 2996, 2996], "q = (1/2, 1/2, 0)": [38, 38, 43, 43, 46, 46, 52, 52, 56, 56, 58, 58, 67, 67, 73, 73, 79, 79, 80, 80, 86, 86, 91, 91, 99, 99, 109, 109, 114, 114, 120, 120, 188, 188, 198, 198, 407, 407, 414, 414, 425, 425, 457, 457, 564, 564, 567, 567, 579, 579, 581, 581, 592, 592, 598, 598, 836, 836, 847, 847, 872, 872, 884, 884, 1020, 1020, 1063, 1063, 1179, 1179, 1189, 1189, 1243, 1243, 1265, 1265, 1316, 1316, 1349, 1349, 2932, 2932, 3017, 3017]}, "dispersion_cm-1": {"(ζ, 0, 0)": {"ζ = 0": [0, 0, 0, 41, 43, 45, 46, 47, 51, 53, 54, 59, 62, 63, 67, 68, 69, 80, 80, 81, 88, 91, 93, 96, 97, 104, 105, 115, 116, 116, 120, 123, 185, 189, 197, 197, 407, 408, 413, 416, 425, 428, 458, 459, 565, 565, 566, 569, 576, 578, 580, 581, 591, 593, 594, 598, 835, 839, 841, 856, 870, 873, 883, 887, 1019, 1023, 1058, 1066, 1182, 1183, 1186, 1199, 1232, 1242, 1254, 1259, 1317, 1318, 1345, 1354, 2931, 2935, 3014, 3014], "ζ = 1/4*": [12, 15, 36, 41, 44, 49, 50, 51, 52, 55, 57, 60, 61, 65, 66, 68, 72, 79, 81, 83, 86, 91, 92, 95, 96, 104, 106, 114, 114, 116, 117, 120, 186, 188, 197, 198, 406, 408, 413, 416, 425, 428, 458, 458, 565, 566, 566, 569, 577, 578, 580, 581, 591, 594, 594, 598, 836, 839, 840, 857, 870, 872, 883, 886, 1019, 1023, 1059, 1065, 1177, 1185, 1193, 1197, 1233, 1244, 1253, 1257, 1316, 1317, 1346, 1354, 2931, 2935, 3011, 3015], "ζ = 1/2": [21, 22, 40, 42, 49, 52, 52, 53, 57, 59, 60, 60, 64, 67, 67, 70, 75, 78, 82, 84, 86, 90, 91, 94, 95, 99, 106, 107, 113, 115, 116, 119, 187, 187, 197, 198, 406, 409, 413, 415, 424, 427, 457, 458, 565, 566, 567, 568, 578, 579, 580, 581, 591, 594, 595, 597, 837, 838, 838, 857, 870, 872, 883, 886, 1019, 1023, 1059, 1065, 1175, 1191, 1192, 1197, 1233, 1246, 1252, 1255, 1315, 1317, 1347, 1354, 2931, 2935, 3010, 3016]}, "(0, ζ, 0)": {"ζ = 0": [0, 0, 0, 41, 43, 45, 46, 48, 51, 53, 54, 60, 62, 63, 68, 69, 70, 78, 80, 83, 88, 91, 93, 94, 96, 104, 105, 108, 115, 116, 121, 128, 185, 189, 197, 201, 407, 408, 413, 416, 425, 428, 459, 459, 562, 565, 566, 569, 576, 578, 580, 580, 593, 594, 594, 602, 839, 839, 841, 843, 873, 880, 883, 883, 1019, 1021, 1063, 1066, 1175, 1182, 1184, 1186, 1232, 1254, 1259, 1284, 1317, 1322, 1334, 1345, 2931, 2934, 3014, 3039], "ζ = 1/4*": [14, 18, 30, 37, 44, 44, 46, 49, 51, 53, 58, 60, 60, 64, 68, 70, 73, 77, 83, 84, 86, 91, 92, 95, 96, 103, 107, 109, 115, 116, 120, 124, 186, 189, 198, 200, 407, 408, 413, 416, 425, 427, 459, 459, 563, 565, 567, 569, 576, 577, 580, 581, 593, 593, 596, 601, 839, 840, 840, 842, 874, 879, 883, 883, 1019, 1021, 1063, 1065, 1176, 1180, 1184, 1185, 1235, 1248, 1267, 1283, 1317, 1321, 1336, 1344, 2931, 2934, 3017, 3035], "ζ = 1/2": [26, 26, 34, 34, 46, 46, 48, 48, 55, 55, 56, 56, 62, 62, 71, 71, 77, 77, 85, 85, 88, 88, 92, 92, 99, 99, 111, 111, 116, 116, 118, 118, 188, 188, 199, 199, 408, 408, 414, 414, 426, 426, 458, 458, 564, 564, 568, 568, 577, 577, 581, 581, 593, 593, 599, 599, 839, 839, 841, 841, 876, 876, 884, 884, 1020, 1020, 1064, 1064, 1178, 1178, 1184, 1184, 1242, 1242, 1277, 1277, 1318, 1318, 1340, 1340, 2932, 2932, 3026, 3026]}, "(0, 0, ζ)": {"ζ = 0": [0, 0, 0, 41, 43, 45, 46, 47, 51, 53, 54, 59, 62, 63, 67, 68, 69, 80, 81, 88, 91, 91, 93, 94, 96, 97, 104, 109, 115, 116, 116, 121, 185, 197, 197, 213, 408, 408, 413, 416, 425, 429, 458, 459, 565, 566, 569, 574, 576, 578, 580, 581, 591, 593, 594, 595, 835, 839, 841, 857, 870, 873, 883, 888, 1019, 1056, 1058, 1066, 1182, 1183, 1185, 1186, 1232, 1242, 1259, 1271, 1317, 1318, 1338, 1345, 2931, 2988, 3014, 3014], "ζ = 1/4*": [19, 19, 29, 40, 42, 43, 44, 49, 49, 53, 56, 58, 61, 64, 68, 69, 69, 78, 81, 83, 86, 90, 92, 93, 95, 100, 106, 107, 115, 115, 117, 123, 188, 197, 199, 208, 408, 411, 412, 416, 430, 432, 453, 455, 564, 565, 569, 573, 577, 579, 580, 581, 591, 593, 594, 596, 836, 839, 844, 856, 872, 874, 881, 885, 1025, 1053, 1056, 1063, 1182, 1183, 1185, 1188, 1234, 1241, 1258, 1267, 1319, 1326, 1335, 1343, 2945, 2992, 3003, 3010], "ζ = 1/2": [32, 32, 37, 37, 43, 43, 47, 47, 51, 51, 55, 55, 66, 66, 69, 69, 76, 76, 77, 77, 84, 84, 91, 91, 101, 101, 104, 104, 116, 116, 121, 121, 193, 193, 202, 202, 410, 410, 415, 415, 441, 441, 443, 443, 564, 564, 571, 571, 579, 579, 580, 580, 592, 592, 595, 595, 838, 838, 851, 851, 877, 877, 878, 878, 1039, 1039, 1059, 1059, 1183, 1183, 1186, 1186, 1237, 1237, 1261, 1261, 1327, 1327, 1337, 1337, 2976, 2976, 3001, 3001]}}, "density_of_states": {"bin_width_cm-1": 200, "percent_of_modes": [42, 1, 24, 0, 10, 9, 10, 0, 0, 0, 0, 0, 0, 0, 3, 2]}, "mean_frequency_cm-1": 614, "mean_frequency_by_element_cm-1": {"Cs": 58, "H": 1637, "S": 665, "O": 485}, "debye_temperature_of_the_mean_frequency_K": 1178, "widest_gap_cm-1": 1577, "branch_groups": [{"branches": 32, "range_cm-1": [0, 128], "kinetic_energy_percent": {"O": 51, "Cs": 37, "S": 11}}, {"branches": 4, "range_cm-1": [185, 216], "kinetic_energy_percent": {"O": 86, "S": 11}}, {"branches": 4, "range_cm-1": [406, 416], "kinetic_energy_percent": {"O": 98}}, {"branches": 4, "range_cm-1": [424, 459], "kinetic_energy_percent": {"O": 95}}, {"branches": 8, "range_cm-1": [562, 583], "kinetic_energy_percent": {"O": 78, "S": 20}}, {"branches": 4, "range_cm-1": [591, 602], "kinetic_energy_percent": {"O": 77, "S": 20}}, {"branches": 4, "range_cm-1": [835, 862], "kinetic_energy_percent": {"O": 66, "S": 30}}, {"branches": 4, "range_cm-1": [870, 891], "kinetic_energy_percent": {"H": 90}}, {"branches": 4, "range_cm-1": [1019, 1066], "kinetic_energy_percent": {"O": 83, "S": 16}}, {"branches": 4, "range_cm-1": [1175, 1217], "kinetic_energy_percent": {"O": 54, "S": 38}}, {"branches": 4, "range_cm-1": [1232, 1284], "kinetic_energy_percent": {"O": 53, "S": 44}}, {"branches": 4, "range_cm-1": [1315, 1354], "kinetic_energy_percent": {"H": 82}}, {"branches": 4, "range_cm-1": [2931, 3039], "kinetic_energy_percent": {"H": 93}}], "zero_point_energy_meV_per_atom": 114.2, "vibrational_free_energy_meV_per_atom": {"50 K": 113, "100 K": 109, "200 K": 94, "298 K": 73, "600 K": -21, "1000 K": -195}, "vibrational_entropy_J_per_K_mol_atoms": {"50 K": 4.8, "100 K": 10.4, "200 K": 18.0, "298 K": 23.6, "600 K": 36.0, "1000 K": 46.9}, "isochoric_heat_capacity_J_per_K_mol_atoms": {"50 K": 6.7, "100 K": 9.5, "200 K": 12.7, "298 K": 15.3, "600 K": 20.1, "1000 K": 22.5}, "isochoric_specific_heat_at_298_K_J_per_g_K": 0.465, "mean_on_site_force_constant_N_per_m": {"Cs": 31, "H": 211, "S": 1258, "O": 393}, "rms_displacement_along_one_axis_at_298_K_Å": {"Cs": 0.163, "H": 0.198, "S": 0.145, "O": 0.192}, "rms_displacement_along_one_axis_at_0_K_Å": {"Cs": 0.05, "H": 0.129, "S": 0.053, "O": 0.079}, "rms_displacement_by_axis_at_298_K_Å": {"Cs": {"a": 0.152, "b": 0.169, "c": 0.167}, "H": {"a": 0.19, "b": 0.21, "c": 0.192}, "S": {"a": 0.14, "b": 0.143, "c": 0.148}, "O": {"a": 0.181, "b": 0.193, "c": 0.194}}}, "ground_state": {"method": "r²SCAN", "program": "dft", "energy_above_hull_meV_per_atom": 0, "magnetic_order": "none"}, "notes_on_the_results": {"notes": ["The zone's boundary is listed only where a wave doubles the cell. The softest mode there has 59% of its kinetic energy on Cs, 27% on O and 14% on S, and moves the atoms mostly along c."]}, "run_times": {"this_property": ["r²SCAN single point (28 atoms, 32 k-points): 24 s on 4 vCPUs (AMD EPYC).", "r²SCAN single point, 189 runs: from 8 s (28 atoms, 32 k-points) to 24 s (56 atoms, 16 k-points) on 16 vCPUs (AMD EPYC), summing to 50 min.", "r²SCAN DFPT permittivity and Born charges with their ground state (28 atoms, 3×3×3 k-mesh, further k-points of its own for the field's response): 22 s on 16 vCPUs (AMD EPYC).", "phonopy, phonon spectrum and thermal properties from given force constants (28 atoms): 7 s on 4 vCPUs (AMD EPYC).", "phonopy, phonon density of states from given force constants (28 atoms): 3 s on 4 vCPUs (AMD EPYC).", "phonopy, phonon dispersion from given force constants (28 atoms): 2 s on 4 vCPUs (AMD EPYC).", "Together these used 14 vCPU-hours."]}}